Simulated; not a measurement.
{"formula": "KMgF3", "space_group": "Pm-3m", "property": "point defect", "of": {"defect": "Al on Mg's site"}, "method": {"name": "HSE06 supercell at one k-point, with the atoms held where r²SCAN left them after a search in PBEsol, and corrected for its size", "program": "VASP 6.6.1, with our DFT code for the band gap and the permittivities, and pydefect 0.10.1 for the correction"}, "notes": ["Charges from +1 to −1 were calculated, in a supercell of 60 atoms whose images lie 9.8 Å apart. There, at one mean-value k-point, away from Γ, VASP relaxed ten defect structures with PBEsol, and then, with r²SCAN, the best at each charge that the defect held. A relaxation stops, often at its first step in the second functional, once it is predicted to gain under 4 meV more in the first or 8 meV in the second, and that gain is counted. One that runs out of steps may have up to 50 meV left. The size correction (after Kumagai and Oba) uses a static permittivity of 6.2.", "Only the nearest neighbours are listed, so longer bonds may be left out.", "The remaining notes are on the crystal's structure and ground state.", "The gap of a halide in r²SCAN is typically 25 to 35% too narrow, by our tests."], "caution": "Some of these results are doubtful; see the notes after them.", "values": {"host_band_gap_eV": 9.61, "stable_charges": [1, 0], "further_charges_may_be_stable": true, "transition_levels": [{"charges": "+1/0", "above_valence_band_eV": null, "below_conduction_band_eV": null}]}, "structure": {"cell": {"a": 3.981}, "sites": [["K", "1a", 0, 0, 0], ["Mg", "1b", 0.5, 0.5, 0.5], ["F", "3c", 0, 0.5, 0.5]], "relaxed_in": "r²SCAN", "starting_structure": "a measured one from the Crystallography Open Database"}, "ground_state": {"method": "r²SCAN", "program": "our DFT code", "energy_above_hull_meV_per_atom": 0, "magnetic_order": "none"}, "notes_on_the_results": {"notes": ["VASP then ran HSE06 on two of the defect's structures and on the perfect cell, with the atoms held. Those are the states that were stable in r²SCAN or might become so, and the hybrid hasn't tested any other charge. The valence-band top is the perfect cell's highest level, moved by r²SCAN's step from its k-point to the true top, and the gap of 9.6 eV is HSE06's by our DFT code.", "As the Fermi level rises through the gap, the defect's charge goes from +1 to 0. (+1/0) isn't settled: at a charge of 0, the study in r²SCAN, with self-interaction taken out, traps its electron, and the hybrid binds it less than that study does, and by under 0.6 eV if at all, on a structure from that study. It isn't known whether the defect can turn negative.", "Counting from the valence-band top, the study from r²SCAN's energies, in the same gap, has (+1/0) at 8.45 eV. That study's energy at a charge of 0 isn't plain r²SCAN's, whose self-interaction tends to spread a carrier. The trapped electron's energy is taken from its orbital, as calculated in the same structure without that carrier. Not all of that study's levels are settled.", "At a charge of +1, it has 6 F at 1.84 Å, where Mg had 6 F at 1.99 Å.", "With self-interaction taken out, the study in r²SCAN traps an electron 1.16 eV from the conduction-band bottom, at a charge of 0. Methods can differ by half an eV or more on such a carrier, even on one structure.", "These further numbers aren't settled. A state at a charge of 0 isn't counted, since a carrier is bound less than in r²SCAN with its self-interaction taken out. If it is counted, then by HSE06's own states, at +1 and 0, (+1/0) lies 0.11 eV inside the conduction band.", "No starting structure put a second electron into the first one's distortion, so a state with two may lie lower than any here, which would deepen its level or add one.", "HSE06 often makes so wide a gap too narrow, by a few tenths of an eV or, in the widest, by over 2 eV, so levels may lie further from one edge or both than is given, and one just inside the true gap may be missed."], "on_the_method": {"known_error": "Twenty donors' levels were 0.13 eV from measured ones on average, but the eight deeper than 0.1 eV were 0.3 off and the worst 1.2."}}, "run_times": {"this_property": ["Our DFT code, r²SCAN single point (5 atoms, 128 k-points): 5 s on 4 vCPUs (AMD EPYC).", "Our DFT code, HSE06 single point with band energies (5 atoms, 5×5×5 k-mesh, bands at 1 k-point): 14 s on 16 vCPUs (AMD EPYC).", "Our DFT code, r²SCAN single point with band energies (5 atoms, 250 k-points, bands at 4 k-points): 5 s on 4 vCPUs (AMD EPYC).", "Our DFT code, r²SCAN DFPT Γ-point phonons, permittivity and Born charges with their ground state (5 atoms, 128 k-points, further k-points of its own for the field's response): 13 s on 4 vCPUs (AMD EPYC).", "pydefect, finite-size charge corrections, 16 runs: 2 to 3 s each on 4 vCPUs (AMD EPYC), summing to 40 s.", "Its runs, timed or not, include those on the perfect crystal, and the semilocal search for the defect's structures."]}}